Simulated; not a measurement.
{"formula": "Sr10Bi4O3", "space_group": "I4/mmm", "property": "plasma frequency and Fermi velocity", "method": {"name": "r²SCAN+rVV10", "program": "The DFT code and BoltzTraP2 26.3.1", "known_error": "In our tests on 28 metals, its plasma frequencies missed the measured ones by 13% in the median and were mostly too high, most of all in the magnets Fe and FeSn, at 1.7 and 2.6 times the measured."}, "notes": ["BoltzTraP2 interpolated the bands from 828 irreducible k-points. The sums over the Fermi surface are at 300 K, without spin–orbit coupling. The plasma frequency is Drude's, unscreened. All electrons are taken to have one mean free path λ, which isn't calculated. Correlations that make electrons heavier are left out."], "values": {"plasma_frequency_eV": 2.21, "rms_fermi_velocity_1e5_m_per_s": 3.86, "resistivity_times_mean_free_path_1e-16_ohm_m2": 40.7, "lowest_plasma_frequency_eV": 0.94, "highest_plasma_frequency_eV": 2.63, "resistivity_times_mean_free_path_along_best_axis_1e-16_ohm_m2": 29.1, "resistivity_times_mean_free_path_along_worst_axis_1e-16_ohm_m2": 201}, "structure": {"cell": {"a": 5.062, "c": 38.423}, "sites": [["Sr", "4c", 0, 0.5, 0], ["Sr", "4e", 0, 0, 0.068], ["Sr", "4e", 0, 0, 0.2138], ["Sr", "8g", 0, 0.5, 0.1363], ["Bi", "4e", 0, 0, 0.3017], ["Bi", "4e", 0, 0, 0.4325], ["O", "2a", 0, 0, 0], ["O", "4e", 0, 0, 0.1329]], "relaxed_in": "r²SCAN+rVV10", "starting_structure": "a calculated one from the Alexandria database"}, "ground_state": {"method": "r²SCAN+rVV10", "program": "dft", "energy_above_hull_meV_per_atom": 78, "magnetic_order": "none"}, "notes_on_the_results": {"notes": ["The plasma frequency is 2.63 eV in the ab plane and 0.94 along c, with a root mean square of 2.21. On their own k-mesh, these sums have 0.36 states per eV and atom at the Fermi level.", "The resistivity times λ is 29.1 × 10⁻¹⁶ Ω m² in the ab plane and 201 along c, with a harmonic mean of 40.7."]}, "run_times": {"this_property": ["r²SCAN+rVV10 single point with band energies, 9 runs (17 atoms, 121 k-points): from 15 s (bands at 30 k-points) to 2.2 min (bands at 828 k-points) on 16 vCPUs (AMD EPYC), summing to 8.8 min.", "BoltzTraP2, band interpolation and Boltzmann transport, 5 runs (17 atoms): from 3 s (12 bands, 30 irreducible k-points) to 8 s (13 bands, 828 irreducible k-points) on 4 vCPUs (AMD EPYC), summing to 21 s.", "Together these used 2.4 vCPU-hours."]}}